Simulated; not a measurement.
{"formula": "La3Mg", "space_group": "Pm-3m", "property": "relaxed structure and formation energy", "method": {"name": "r²SCAN", "program": "dft", "known_error": "On alloys and other crystals with few anions or none in our tests, it missed measured formation enthalpies by 0.05 eV per atom and volumes by 1.5% on average. Its competing phases and elements may have used any of our builds. Put on one zero, their energies agreed within 0.13 meV per atom in nine of ten, but about one magnetic run in fifty ended in another state."}, "notes": ["A learned potential took the relaxation's first steps, and DFT finished it. No distortion of lower symmetry was looked for, except any that an order of spins or orbitals brings, so the crystal may be unstable against one.", "The hull is built from a list of measured and predicted phases of these elements, in the same method. Most of those were relaxed by a learned potential and then loosely by DFT, which in a few left the potential's cell as it was.", "The states at the Fermi level are averaged over about 0.1 eV.", "The formation energy is relative to double hcp La and hcp Mg.", "The relaxed crystal is itself among the listed phases, one from the Materials Project."], "caution": "Some of these results are doubtful; see the notes after them.", "structure": {"cell": {"a": 5.131}, "sites": [["La", "3c", 0, 0.5, 0.5], ["Mg", "1a", 0, 0, 0]], "relaxed_in": "r²SCAN", "before_relaxation": {"source": "a calculated one from the Materials Project", "space_group": "Pm-3m", "cell": {"a": 5.139}, "sites": [["La", "3c", 0, 0.5, 0.5], ["Mg", "1a", 0, 0, 0]]}}, "values": {"formation_energy_eV_per_atom": -0.037, "energy_above_hull_meV_per_atom": 38, "cohesive_energy_eV_per_atom": 3.41, "band_gap_eV": 0.0, "states_at_fermi_level_per_eV_per_atom": 1.12, "unenhanced_sommerfeld_coefficient_mJ_per_K2_per_mol_of_atoms": 2.65, "density_g_per_cm3": 5.42, "volume_Å3_per_atom": 33.77, "magnetic_order": "antiferromagnetic", "kind_of_order_is_decided_in_this_method": false, "net_moment_μB_per_formula_unit": 0.0, "dimensions_of_bonding": 3, "is_polar": false, "nearest_neighbours_Å": {"La–La": 3.63, "La–Mg": 3.63}, "neighbours": {"La": "8 La at 3.63 Å and 4 Mg at 3.63 Å [cuboctahedron]", "Mg": "12 La at 3.63 Å [cuboctahedron]"}, "lowest_mixture_of_other_formulas": [{"formula": "La4Mg", "space_group": "I4/mmm", "share_of_atoms": 0.833, "formation_energy_eV_per_atom": -0.065, "structure_is_from": "the Materials Project"}, {"formula": "LaMg", "space_group": "Pm-3m", "share_of_atoms": 0.167, "formation_energy_eV_per_atom": -0.125, "structure_is_from": "the Materials Project"}], "energy_above_that_mixture_meV_per_atom": 38}, "notes_on_the_results": {"notes": ["Another structure of this formula, one built by analogy with a form of Tb₃Mg, in space group P4/mmm, lies 33 meV per atom below the crystal. That structure has a formation energy of −0.070 eV per atom and 35.0 Å³ per atom, and is listed with 4 atoms in its primitive cell. On its own mesh of k-points, that structure's gap is zero in r²SCAN.", "The magnetic order is undecided, since the lowest states are too close to rank with confidence. DFT often gives a metal weak moments that the real one lacks, so this one's may not be real."]}, "run_times": {"relaxation_and_ground_state": ["r²SCAN single point, 7 runs: from 3 s (4 atoms, 256 k-points, light settings) to 21 s (8 atoms, 128 k-points, spin-polarised, light settings) on 4 vCPUs (AMD EPYC), summing to 73 s.", "r²SCAN single point (8 atoms, 1,024 k-points, spin-polarised): 47 s on 16 vCPUs (Intel Xeon).", "r²SCAN relaxation, 2 runs (4 atoms, 4 steps): 14 s (1,458 k-points) and 17 s (500 k-points) on 4 vCPUs (AMD EPYC).", "r²SCAN relaxation (4 atoms, 2,048 k-points, 4 steps): 10 s on 16 vCPUs (Intel Xeon).", "r²SCAN single point with band energies (8 atoms, 1,024 k-points, bands at 108 k-points, spin-polarised): 63 s on 16 vCPUs (Intel Xeon).", "Together these used 39 vCPU-minutes."]}}